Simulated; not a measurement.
{"formula": "LiSrCoF6", "space_group": "P2_1/c", "property": "band gap", "method": {"name": "HSE06, without phonons or spin–orbit coupling", "program": "dft", "known_error": "In our tests on 44 magnetic insulators of 3d metals, HSE06 missed the measured gap, mostly an edge of absorption, by 0.7 eV on average, and was usually too wide."}, "notes": ["Whether the gap is direct is judged in the zone of the magnetic cell, which is twice as large as the crystal's primitive cell and folds its bands.", "Excitations within a partly filled d shell can absorb light far below this gap.", "The remaining notes are on the crystal's structure and ground state.", "r²SCAN+U can choose the wrong magnetic order, or give one to a crystal that really has none."], "caution": "The crystal's structure or ground state is in some doubt; see the notes after the results.", "values": {"band_gap_eV": 4.32, "gap_type": "direct", "least_direct_gap_eV": 4.32, "sizes_of_the_largest_moments_within_atomic_spheres_μB": {"Co": 3.18, "F": 0.14}}, "structure": {"cell": {"a": 5.317, "b": 8.605, "c": 10.236, "beta": 93.13}, "sites": [["Li", "4e", 0.2085, 0.0793, 0.2525], ["Sr", "4e", 0.2514, 0.7, 0.501], ["Co", "4e", 0.2934, 0.0825, 0.7415], ["F", "4e", 0.0228, 0.0443, 0.863], ["F", "4e", 0.1127, 0.2334, 0.6364], ["F", "4e", 0.1376, 0.5833, 0.1529], ["F", "4e", 0.3842, 0.2439, 0.3476], ["F", "4e", 0.4081, 0.5965, 0.8547], ["F", "4e", 0.5137, 0.5358, 0.3646]], "relaxed_in": "r²SCAN+U (U = 2.3 eV on Co)", "starting_structure": "a measured one from the Crystallography Open Database"}, "ground_state": {"method": "r²SCAN+U", "program": "dft", "energy_above_hull_meV_per_atom": 0, "band_gap_eV": 2.7, "magnetic_order": "antiferromagnetic", "kind_of_order_is_decided_in_this_method": false}, "notes_on_the_results": {"notes": ["The remaining notes are on the crystal's structure and ground state.", "The magnetic order is undecided, since the lowest states are too close to rank with confidence."]}, "run_times": {"this_property": ["HSE06 single point with band energies (72 atoms, 4 k-points, bands at 5 k-points, spin-polarised): 3.1 min on 32 vCPUs (AMD EPYC)."]}}